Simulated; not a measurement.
{"material": "amorphous SiO₂/largely crystalline HfO₂ with an oxide layer of 50% Ac and 50% P", "family": "dipole layers between amorphous silica and largely crystalline hafnia", "design": {"dopant": "P", "codopant": "Ac", "share": 50}, "added_cations_1e14_per_cm2": {"Ac": 3.63, "P": 3.63}, "method": "Learned potentials made this structure. NEP89 quenched the two films, and PET-MAD relaxed them, and then, with every mass set to 25 u, melted the middle of the stack at 5000 K, held it at 3200 K for 4.5 ps, cooled it to 1400 K in 9 ps and then to 100 K, and relaxed it. r²SCAN at 500 eV (PAW, Γ point, dipole correction) then relaxed it for up to 12 steps, towards 0.12 eV/Å. Atoms tagged 0 stayed where the potentials put them, and those tagged 2 moved as one body. The undoped stacks' and crystalline oxides' values were calculated beforehand in the DFT code, with the same PAW files. A threshold shift is the vacuum step of a blank, which is the same stack with a layer of HfO₂, less this stack's. In trials with P alone, no chain of bonds joined the silica to the hafnia in 3 of 16 cells. The shift of such a cell is that of two separate faces with the oxide between them, and not of a bonded gate stack.", "check_against_measurements": "This method missed its check: for six elements, differences between mean shifts were 0.32 V off, where 0.25 was allowed and predicting no change gives 0.44. That supports a large change's direction, and not its size. The other quantities are unchecked. No measured shift was compared for Ac. No measured shift was compared for P.", "limits": "There is no silicon channel, gate metal or fixed charge, and the layer was put at the interface by hand. The potentials have no explicit long-range electrostatics. PET-MAD's energies favour large dipoles more than r²SCAN's do, so it probably exaggerates differences between layers. The slab's free faces can set its gap. The melt's height is fixed by an assumed volume for each oxide, which the added thickness mostly repeats.", "note": "This is one small glass. Its step scatters from glass to glass by 0.6 to 1.2 V, depending on the layer, so only the mean of many is a prediction. A state's shares are as the DFT code divides it among the atoms, and another division would give other shares.", "zero_of_the_shifts": "The blank only adds HfO₂ to HfO₂, which should shift nothing, yet its vacuum step lies 0.26 ± 0.05 V from that of the stack with no layer, for an unknown cause. So the zero of these shifts is unsure by about that much, and those from the blank were mostly more negative than the measured ones.", "threshold_shift_of_all_cells_V": {"mean": -0.328, "standard_error": 0.091, "cells": 127, "mean_from_the_stack_with_no_layer": -0.067}, "r2SCAN": {"vacuum_step_hafnia_less_silica_eV": -1.621, "slab_gap_eV": 3.952, "highest_filled_state_shares": {"O": 0.93, "Si": 0.03, "Hf": 0.0, "Ac": 0.03, "P": 0.0}, "lowest_empty_state_shares": {"O": 0.38, "Si": 0.0, "Hf": 0.61, "Ac": 0.0, "P": 0.0}, "threshold_shift_V": 1.074, "largest_force_left_eV_per_angstrom": 0.07, "dopants": {"Ac": {"effective_coordination_number": 5.5, "oxygen_bond_angstrom": 2.537, "share_of_its_oxygens_on_Si": 0.33, "share_of_its_oxygens_on_Hf": 0.58}, "P": {"effective_coordination_number": 3.97, "oxygen_bond_angstrom": 1.534, "share_of_its_oxygens_on_Si": 0.06, "share_of_its_oxygens_on_Hf": 0.75}}, "Si_O_Si_bridges": 44, "oxygens_on_one_Si": 8, "O_O_bonds": 0}, "structure_from_the_learned_potentials": {"cell_angstrom": [10.5, 10.5, 30.0], "elements": "O O Si Si O O O O O Si O O O Si Si Si O O Si O Si O O Si O Si O Si O O O O O O O Si Si O Si O Si Si Si O O O Si Si O Si O O O O Si O O Si O O O O O O Si O O O O O Si O Hf O O O O Hf Hf Hf O O O O O Hf O Hf O Hf O O O O Hf Hf O O Hf O O O Hf Hf Hf O O O O Hf O O Hf O O Hf Hf O O O O O O O O Hf O Hf O O O O Hf O O O Hf Hf O Hf O O Hf O Ac O P O O O O Ac O O Ac O O O P O Ac O P O O O P O", "tags": "010111000101001111101011001110110110000000100001010000011011101101010011221212221111212121112222121211121222112221121122122111121112122122211212111111111111111111111111", "positions_angstrom": [[4.548, 9.423, 6.22], [9.624, 3.508, 9.425], [1.286, 8.733, 8.829], [2.4, 2.09, 9.31], [4.246, 8.723, 13.071], [4.852, 0.35, 11.694], [8.358, 1.677, 8.39], [8.595, 7.397, 7.683], [8.01, 4.345, 7.495], [4.896, 6.736, 10.061], [7.079, 8.586, 5.73], [2.163, 1.123, 10.601], [4.397, 6.359, 8.607], [4.321, 5.8, 7.11], [7.431, 7.775, 11.041], [4.966, 9.237, 11.69], [8.72, 8.297, 10.206], [6.826, 5.055, 14.031], [9.553, 4.582, 10.655], [0.946, 1.65, 8.372], [9.379, 7.242, 9.104], [2.76, 8.645, 8.141], [6.087, 1.283, 9.682], [2.654, 8.884, 13.65], [8.089, 6.135, 5.504], [7.242, 4.876, 6.151], [10.131, 0.439, 11.33], [5.947, 1.507, 11.255], [6.558, 9.027, 11.582], [6.336, 0.711, 5.248], [4.309, 8.174, 10.612], [3.29, 4.289, 12.849], [6.229, 2.314, 7.287], [9.338, 5.866, 13.967], [5.18, 2.928, 11.525], [0.662, 1.818, 6.761], [0.393, 9.435, 6.154], [3.767, 2.085, 8.222], [6.037, 2.273, 5.69], [2.039, 2.406, 6.185], [8.977, 3.139, 7.959], [6.831, 1.205, 8.288], [1.196, 10.499, 11.296], [0.237, 0.528, 5.855], [6.647, 10.227, 7.667], [4.456, 2.57, 5.549], [3.451, 2.866, 6.804], [8.896, 0.702, 12.389], [1.895, 8.942, 5.712], [3.897, 3.958, 11.369], [9.952, 2.892, 6.676], [6.951, 3.549, 5.178], [3.434, 4.455, 7.087], [9.718, 8.455, 5.561], [8.378, 7.651, 6.096], [4.504, 5.501, 11.07], [2.88, 3.456, 10.171], [3.227, 8.516, 6.567], [7.463, 1.357, 11.869], [0.404, 4.705, 11.479], [9.447, 0.865, 15.642], [3.613, 6.975, 6.24], [0.57, 2.818, 15.097], [6.493, 6.913, 10.033], [6.135, 9.835, 6.17], [9.035, 5.868, 9.822], [0.512, 7.299, 9.005], [9.676, 1.838, 13.304], [0.296, 9.447, 7.767], [5.799, 5.492, 6.544], [8.089, 5.496, 13.048], [1.362, 9.257, 10.307], [1.551, 0.141, 23.292], [5.386, 8.895, 22.813], [6.52, 7.008, 21.262], [0.183, 0.145, 24.765], [1.363, 6.927, 20.909], [9.388, 1.89, 24.392], [1.551, 7.141, 23.291], [9.388, 8.889, 24.395], [6.541, 3.608, 21.093], [8.951, 5.899, 19.709], [9.148, 9.213, 17.934], [5.211, 4.919, 16.27], [5.431, 7.144, 24.771], [8.476, 7.346, 18.341], [8.243, 0.14, 24.821], [5.037, 5.501, 20.756], [2.663, 1.891, 23.008], [7.864, 4.027, 19.472], [1.287, 3.61, 20.969], [8.6, 3.136, 15.029], [0.184, 7.144, 24.766], [8.243, 3.641, 24.819], [4.136, 8.889, 24.396], [6.8, 7.141, 23.297], [6.737, 0.367, 17.789], [0.136, 5.397, 22.808], [2.688, 7.606, 19.538], [7.911, 1.891, 23.009], [3.682, 5.815, 18.921], [1.444, 0.392, 21.193], [7.063, 4.034, 15.872], [1.551, 3.641, 23.291], [4.306, 9.383, 16.426], [8.242, 7.14, 24.822], [5.432, 0.143, 24.77], [7.912, 5.392, 23.008], [5.88, 9.594, 15.436], [5.654, 8.664, 20.608], [7.914, 8.89, 23.009], [5.432, 3.643, 24.771], [4.135, 5.39, 24.397], [9.951, 6.502, 17.06], [4.646, 8.389, 18.641], [4.136, 1.89, 24.398], [5.241, 6.436, 17.572], [6.247, 5.433, 19.161], [0.137, 8.895, 22.809], [5.385, 5.396, 22.814], [8.613, 2.06, 19.236], [0.183, 3.642, 24.764], [2.991, 3.642, 24.819], [7.558, 6.917, 12.415], [1.227, 1.484, 19.084], [5.223, 2.06, 20.756], [4.028, 3.706, 20.596], [6.8, 0.14, 23.298], [2.246, 9.609, 19.201], [7.349, 8.609, 19.544], [7.987, 4.367, 17.516], [2.991, 0.14, 24.82], [0.137, 5.273, 20.723], [0.136, 1.896, 22.806], [2.664, 8.891, 23.005], [9.343, 0.175, 20.804], [9.387, 5.391, 24.393], [6.8, 3.641, 23.297], [5.385, 1.896, 22.813], [10.215, 1.938, 20.712], [7.055, 7.204, 17.016], [2.99, 7.141, 24.818], [8.21, 10.46, 19.255], [2.663, 5.391, 23.007], [2.762, 3.536, 18.566], [8.602, 9.907, 13.262], [5.738, 1.478, 17.476], [2.25, 7.312, 13.717], [2.86, 9.573, 15.105], [9.265, 3.737, 20.961], [6.17, 2.254, 16.238], [8.181, 9.314, 15.403], [8.361, 4.433, 11.83], [5.673, 2.454, 18.7], [4.567, 6.191, 13.974], [4.068, 7.333, 20.982], [6.283, 0.206, 20.849], [4.271, 7.391, 16.1], [0.871, 6.051, 17.395], [4.333, 0.885, 17.267], [0.962, 4.941, 13.722], [1.639, 5.258, 16.358], [9.75, 2.125, 14.851], [3.54, 1.096, 19.986], [1.632, 7.311, 17.836], [0.84, 5.092, 18.676], [2.136, 0.47, 19.85], [1.809, 9.929, 12.706]]}, "structure_after_r2SCAN": {"cell_angstrom": [10.5, 10.5, 30.0], "elements": "O O Si Si O O O O O Si O O O Si Si Si O O Si O Si O O Si O Si O Si O O O O O O O Si Si O Si O Si Si Si O O O Si Si O Si O O O O Si O O Si O O O O O O Si O O O O O Si O Hf O O O O Hf Hf Hf O O O O O Hf O Hf O Hf O O O O Hf Hf O O Hf O O O Hf Hf Hf O O O O Hf O O Hf O O Hf Hf O O O O O O O O Hf O Hf O O O O Hf O O O Hf Hf O Hf O O Hf O Ac O P O O O O Ac O O Ac O O O P O Ac O P O O O P O", "tags": "010111000101001111101011001110110110000000100001010000011011101101010011221212221111212121112222121211121222112221121122122111121112122122211212111111111111111111111111", "positions_angstrom": [[4.548, 9.423, 6.22], [9.658, 3.518, 9.385], [1.286, 8.733, 8.829], [2.401, 2.097, 9.291], [4.166, 8.745, 13.002], [4.876, 0.379, 11.7], [8.358, 1.677, 8.39], [8.595, 7.397, 7.683], [8.01, 4.345, 7.495], [4.891, 6.762, 10.048], [7.079, 8.586, 5.73], [2.212, 1.118, 10.57], [4.397, 6.359, 8.607], [4.321, 5.8, 7.11], [7.43, 7.795, 11.016], [4.944, 9.265, 11.665], [8.716, 8.319, 10.18], [6.718, 4.96, 13.827], [9.556, 4.594, 10.598], [0.946, 1.65, 8.372], [9.38, 7.253, 9.098], [2.76, 8.645, 8.141], [6.085, 1.272, 9.676], [2.581, 8.912, 13.594], [8.089, 6.135, 5.504], [7.242, 4.876, 6.151], [10.139, 0.525, 11.166], [5.959, 1.536, 11.244], [6.532, 9.017, 11.585], [6.336, 0.711, 5.248], [4.311, 8.214, 10.554], [3.248, 4.246, 12.785], [6.229, 2.314, 7.287], [9.201, 5.724, 13.991], [5.178, 2.956, 11.463], [0.662, 1.818, 6.761], [0.393, 9.435, 6.154], [3.767, 2.085, 8.222], [6.037, 2.273, 5.69], [2.039, 2.406, 6.185], [8.977, 3.139, 7.959], [6.831, 1.205, 8.288], [1.186, 10.535, 11.244], [0.237, 0.528, 5.855], [6.647, 10.227, 7.667], [4.456, 2.57, 5.549], [3.451, 2.866, 6.804], [8.941, 0.733, 12.28], [1.895, 8.942, 5.712], [3.876, 3.964, 11.317], [9.952, 2.892, 6.676], [6.951, 3.549, 5.178], [3.434, 4.455, 7.087], [9.718, 8.455, 5.561], [8.378, 7.651, 6.096], [4.48, 5.526, 11.053], [2.858, 3.48, 10.12], [3.227, 8.516, 6.567], [7.482, 1.416, 11.85], [0.406, 4.755, 11.398], [9.529, 0.801, 15.556], [3.613, 6.975, 6.24], [0.595, 2.792, 15.081], [6.488, 6.927, 10.015], [6.135, 9.835, 6.17], [9.007, 5.876, 9.785], [0.512, 7.299, 9.005], [9.799, 1.798, 13.219], [0.296, 9.447, 7.767], [5.799, 5.492, 6.544], [8.034, 5.437, 12.948], [1.374, 9.261, 10.301], [1.693, 0.11, 23.03], [5.528, 8.864, 22.55], [6.665, 6.98, 21.008], [0.324, 0.113, 24.502], [1.502, 6.901, 20.693], [9.53, 1.859, 24.13], [1.692, 7.11, 23.028], [9.53, 8.858, 24.132], [6.698, 3.585, 20.849], [9.111, 5.852, 19.473], [9.315, 9.115, 17.692], [5.239, 4.851, 16.183], [5.573, 7.113, 24.509], [8.604, 7.265, 18.101], [8.384, 0.109, 24.558], [5.152, 5.483, 20.501], [2.805, 1.86, 22.746], [8.009, 3.995, 19.216], [1.426, 3.57, 20.786], [8.61, 3.024, 14.887], [0.325, 7.112, 24.503], [8.384, 3.61, 24.557], [4.277, 8.858, 24.134], [6.941, 7.11, 23.035], [6.911, 0.335, 17.516], [0.277, 5.365, 22.545], [2.825, 7.604, 19.347], [8.053, 1.86, 22.746], [3.819, 5.828, 18.727], [1.609, 0.354, 20.924], [7.115, 4.022, 15.652], [1.692, 3.61, 23.029], [4.289, 9.382, 16.305], [8.384, 7.109, 24.559], [5.573, 0.112, 24.507], [8.053, 5.361, 22.746], [5.822, 9.621, 15.284], [5.822, 8.648, 20.355], [8.055, 8.859, 22.746], [5.573, 3.612, 24.509], [4.277, 5.359, 24.135], [10.114, 6.42, 16.842], [4.795, 8.388, 18.458], [4.278, 1.858, 24.136], [5.366, 6.438, 17.37], [6.399, 5.444, 18.942], [0.278, 8.864, 22.546], [5.527, 5.364, 22.551], [8.807, 2.031, 18.95], [0.324, 3.611, 24.501], [3.132, 3.61, 24.557], [7.602, 6.906, 12.357], [1.431, 1.489, 18.821], [5.382, 2.038, 20.499], [4.194, 3.667, 20.28], [6.942, 0.109, 23.035], [2.415, 9.609, 18.913], [7.524, 8.578, 19.305], [8.082, 4.395, 17.274], [3.132, 0.109, 24.557], [0.301, 5.222, 20.471], [0.277, 1.864, 22.544], [2.806, 8.86, 22.742], [9.523, 0.146, 20.523], [9.529, 5.36, 24.131], [6.941, 3.61, 23.035], [5.526, 1.865, 22.551], [10.38, 1.92, 20.427], [7.178, 7.175, 16.766], [3.132, 7.109, 24.556], [8.408, 10.411, 18.964], [2.805, 5.36, 22.744], [2.998, 3.505, 18.14], [8.682, 9.888, 13.071], [5.896, 1.442, 17.243], [2.16, 7.349, 13.64], [2.789, 9.584, 15.056], [9.413, 3.697, 20.698], [6.236, 2.229, 15.991], [8.166, 9.298, 15.227], [8.35, 4.393, 11.734], [5.907, 2.422, 18.473], [4.468, 6.151, 13.855], [4.209, 7.328, 20.776], [6.453, 0.18, 20.63], [4.32, 7.387, 15.967], [1.033, 6.014, 17.21], [4.463, 0.895, 17.128], [0.903, 4.942, 13.669], [1.85, 5.236, 16.19], [9.812, 2.062, 14.774], [3.723, 1.045, 19.771], [1.75, 7.29, 17.662], [1.015, 5.027, 18.461], [2.312, 0.462, 19.588], [1.735, 9.987, 12.684]]}, "run_times": ["melt and quench of 2 cells with the learned potential PET-MAD, 64 runs (168 atoms): 2,144 to 7,727 s each on 4 vCPUs (AMD EPYC, Intel Xeon).", "r²SCAN relaxation, 127 runs (168 atoms): 392 to 2,006 s each on 16 vCPUs (AMD EPYC, Intel Xeon).", "HSE06 single point, 4 runs (168 atoms): 931 to 1,715 s each on 16 vCPUs (AMD EPYC, Intel Xeon)."]}